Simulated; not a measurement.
{"step": "SiHF3* → SiF3* + H*", "face": "NiSi₂(111)", "about": "Part of a network of reactions for the thermal atomic layer deposition of NiSi2 on itself. The slab was cut from the crystal at rev-vdW-DF2's lattice (a = 5.437 Å), and is 10.9 Å thick, with its lowest 50% of atoms held and Si outermost. In rev-vdW-DF2 it had the lowest surface energy of 18 endings of 9 low-index faces that aren't polar, each in its smallest cell, at chemical potentials midway between those of the film's equilibria with its two neighbouring solids. In rev-vdW-DF2's tests of this slab with Cl, CO and an adatom, a finer k-mesh than the energies' moved an energy of adsorption by up to 0.02 eV (2.5%), a wider cell (where the site was the same) by 0.009 eV (1.1%), and more held layers by 0.01 eV (1.2%), where the percentages are of those energies' mean size.", "method": "Plane-wave PAW DFT in our DFT code. rev-vdW-DF2 made the structures and vibrations, from starts that learned potentials proposed, and r²SCAN+rVV10, optB88-vdW and RPBE are single points on those structures. optB88-vdW is close kin to rev-vdW-DF2, so their agreement shows little, and RPBE has no dispersion, so it binds large fragments too weakly. A star marks what is adsorbed. Each fragment is alone in its cell on a clean face, where a film that grows is crowded and rough. Energies are electronic, with no zero-point energy unless they say so. The slab is Ni36Si72, with its lowest 54 atoms held, in a cell of 1.15 nm² by 30 Å, with a dipole correction. Its k-mesh is 2×2 shifted for structures and 3×3 shifted for energies, which are extrapolated from a Gaussian smearing of 0.2 eV. Each energy had a search for lower electronic states. rev-vdW-DF2's also tested for a magnet, and the other methods have spin only where it found one. Wavenumbers are with the slab held still, so by the reduced mass the stretch of a bond to one of its atoms is too low, by up to about half where that atom is much the lighter. Reactants and products are each at their lowest found, and apart, from runs that aren't among those timed here. For a metal complex that any cycle doses, a whole silane, H2, O2, O3 and N2O, that is only among the forms in which it lands from the gas. Free molecules and solids were relaxed in rev-vdW-DF2 too, in cells and meshes of their own, and each method has one cutoff for them and the slab. Atoms count as bonded within 1.22 times the sum of their covalent radii plus 0.1 Å, and hollows of different stacking aren't told apart.", "search": "The learned potential PET-MAD began 18 scans and 40 guesses with the bonds half made, and refined the lowest, which it also tried at 24 other places. Another learned potential climbed from 32 copies of the lowest tops. DFT tried 3 of the lowest paths, and a lower one may exist. Moves between sites and conformers are taken to be faster than the step. One calculator jumped between all these structures, which is the likely cause of any warning on its trajectory's energy.", "known_errors": ["Against 15 barriers of small molecules on Ru, Rh, Ir and NiAl, derived from measurements (three are those of functionals that match molecular beams, one of them RPBE), the mean absolute error was 0.41 eV (46% of the mean size) in rev-vdW-DF2, 0.50 (55%) in r²SCAN+rVV10, 0.35 (39%) in optB88-vdW and 0.16 (18%) in RPBE. On average rev-vdW-DF2 put the 7 from the gas 0.56 eV (77%) too low, the 5 splittings on the surface 0.29 eV (31%) too low and the 3 recombinations 0.28 eV (22%) too high. In rev-vdW-DF2, 29 differences between them of over 0.2 eV (0.87 on average) were 58% off, and 86% had the right sign. So rev-vdW-DF2 missed our pass mark (0.2 eV and 25%, with differences under 50% off and 85% right in sign). RPBE met it. Trends between faces are barely tested. No measured case had a halogen, a precursor or a large ligand, or was on Mo or a silicide.", "A random 162 steps were searched again on PET-MAD alone, about three times as hard and from another seed. In rev-vdW-DF2 its top was over 0.1 eV lower (about 14% of a typical barrier) in 24, and that much higher in 11. Only 10 of the lower ones were converged saddles that lead to the products, and those were at most 0.5 eV lower.", "As a test of the program alone, VASP made r²SCAN+rVV10 single points on the same structures for 1099 steps of smaller fragments without spin. Its barriers differed from our DFT code's by a mean 0.004 eV (0.6% of their mean size), and by at most 0.03."], "outcome": "The top is a saddle that was converged on DFT's forces, with a negative curvature along its mode. DFT relaxations from its two sides gave the structures before and after it. Those could stop at 0.05 eV/Å, so either may be a shelf and no true minimum.", "top_above_the_reactants_eV": {"rev-vdW-DF2": 0.65, "r²SCAN+rVV10": 0.69, "optB88-vdW": 0.67, "RPBE": 0.82, "range": "0.17 eV, 24% of their mean size (0.04 eV without RPBE)"}, "top_above_the_free_molecule_eV": {"rev-vdW-DF2": 0.45, "r²SCAN+rVV10": 0.46, "optB88-vdW": 0.4, "RPBE": 0.9, "range": "0.50 eV, 90% of their mean size (0.06 eV without RPBE)", "signs": "agree"}, "reaction_energy_eV": {"rev-vdW-DF2": -0.58, "r²SCAN+rVV10": -0.8, "optB88-vdW": -0.59, "RPBE": -0.43, "range": "0.37 eV, 62% of their mean size (0.22 eV without RPBE)", "signs": "agree"}, "rates": {"about": "By transition-state theory, at kT/h over the highest in free energy of the top and the two sides, with no tunnelling, diffusion or count of equivalent paths. Where two fragments meet, a constant is per site, and is to be multiplied by both coverages. The adsorbate's atoms vibrate harmonically on a rigid slab, with imaginary modes and those under 50 cm⁻¹ raised to that, which understates the entropy of what is loosely bound.", "°C": [200, 300, 400], "forward": {"rev-vdW-DF2_zero_point_change_to_the_top_eV": -0.1, "rev-vdW-DF2_prefactor_over_the_top_at_300_°C_per_s": "3.6e+11", "log10_rate_constant_per_s": {"rev-vdW-DF2": [5.7, 6.7, 7.5], "r²SCAN+rVV10": [5.2, 6.4, 7.2], "optB88-vdW": [5.5, 6.5, 7.3], "RPBE": [3.9, 5.2, 6.2], "range": [1.8, 1.5, 1.3], "range_without_RPBE": [0.5, 0.3, 0.3]}}, "backward": {"rev-vdW-DF2_zero_point_change_to_the_top_eV": -0.06, "rev-vdW-DF2_prefactor_over_the_top_at_300_°C_per_s": "5.1e+12", "log10_rate_constant_per_s": {"rev-vdW-DF2": [0.2, 2.4, 4.0], "r²SCAN+rVV10": [-2.5, 0.2, 2.1], "optB88-vdW": [0.0, 2.2, 3.8], "RPBE": [0.0, 2.3, 3.8], "range": [2.7, 2.2, 1.9], "range_without_RPBE": [2.7, 2.2, 1.9]}}, "from_the_gas": {"about": "Of an ideal gas that is trapped at every collision, and then either leaves or takes this step, on 15 sites a nm².", "collisions_per_site_and_s_at_10_Pa": [8700.0, 7900.0, 7300.0], "log10_chance_per_collision": {"rev-vdW-DF2": [-7.8, -7.0, -6.3], "r²SCAN+rVV10": [-8.0, -7.1, -6.4], "optB88-vdW": [-7.3, -6.5, -5.9], "RPBE": [-12.6, -10.9, -9.6], "range": [5.3, 4.4, 3.7], "range_without_RPBE": [0.7, 0.6, 0.5]}}}, "in_rev-vdW-DF2": {"apart": {"SiHF3*": "no bond to the slab", "SiF3*": "Si to 1 Si", "H*": "H to 1 Si"}, "along_the_path": {"before": {"eV_against_the_top_on_the_structures_mesh": -0.66, "parting_Si2–H3_Å": 1.47, "bonded": "no bond to the slab"}, "top": {"eV_against_the_top_on_the_structures_mesh": 0.0, "parting_Si2–H3_Å": 1.65, "bonded": "Si to 1 Si; H to 1 Si"}, "after": {"eV_against_the_top_on_the_structures_mesh": -1.25, "parting_Si2–H3_Å": 3.88, "bonded": "Si to 1 Si; H to 1 Si"}}, "at_the_top": {"bonds_to_the_slab_Å": {"Si2–Si(s)": [2.65], "H3–Si(s)": [1.89]}, "own_bonds_Å": {"F1–Si2": 1.62, "Si2–H3": 1.65, "Si2–F4": 1.61, "Si2–F5": 1.6}, "bader_charge_e": -0.33, "bader_charges_e": {"F1": -0.86, "Si2": 2.72, "H3": -0.5, "F4": -0.84, "F5": -0.85}, "work_function_eV": {"clean": 4.74, "with_it": 5.62}, "largest_move_of_a_slab_atom_Å": 0.16, "wavenumbers_cm-1": "245i 23 42 56 116 159 261 305 321 449 746 820 836 880 1223", "structure_Å": "F1 0.00 0.00 2.80; Si2 1.22 1.01 2.45; H3 1.88 2.09 1.39; F4 0.80 2.23 3.41; F5 2.54 0.35 3.06; Si(s) 1.11 -0.15 0.07; Si(s) 2.89 3.00 0.08"}}, "notes": ["SiHF3* is taken as it lands from the gas, with no full bond from its Si to the slab. A form with one may be much lower, and may be the one in which it lands on another face."], "run_times": ["a search for a fragment's poses with the learned potential PET-MAD (113 atoms): 664 s on 16 vCPUs (AMD EPYC).", "a search for a step's saddles with the learned potential PET-MAD (113 atoms): 2,583 s on 16 vCPUs (AMD EPYC).", "rev-vdW-DF2 search for a saddle and its ends in our DFT code, with the learned potential PET-MAD choosing the steps, 2 runs (113 atoms): 686 to 976 s each on 16 vCPUs (AMD EPYC, Intel Xeon).", "rev-vdW-DF2 relaxation of a slab in our DFT code (108 atoms): 33 s on 16 vCPUs (AMD EPYC).", "rev-vdW-DF2 single point on a slab in our DFT code, with a search for lower electronic states, 3 runs (108 to 113 atoms): 26 to 360 s each on 16 vCPUs (AMD EPYC).", "r²SCAN+rVV10 single point on a slab in our DFT code, with a search for lower electronic states, 2 runs (108 to 113 atoms): 154 to 428 s each on 16 vCPUs (AMD EPYC, Intel Xeon).", "optB88-vdW single point on a slab in our DFT code, with a search for lower electronic states, 2 runs (108 to 113 atoms): 47 to 55 s each on 16 vCPUs (AMD EPYC).", "RPBE single point on a slab in our DFT code, with a search for lower electronic states, 2 runs (108 to 113 atoms): 34 to 64 s each on 16 vCPUs (AMD EPYC).", "searches for saddles and their ends with a learned potential, and not DFT (113 atoms): 8 s on one shared H100.", "rev-vdW-DF2 force constants of an adsorbate by finite differences in our DFT code (113 atoms): 491 s on 16 vCPUs (AMD EPYC)."]}